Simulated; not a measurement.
{"formula": "Sr3Ni3Cu", "space_group": "Cmcm", "property": "plasma frequency and Fermi velocity", "method": {"name": "r²SCAN", "program": "The DFT code and BoltzTraP2 26.3.1", "known_error": "In our tests on 28 metals, its plasma frequencies missed the measured ones by 13% in the median and were mostly too high, most of all in the magnets Fe and FeSn, at 1.7 and 2.6 times the measured."}, "notes": ["BoltzTraP2 interpolated the bands from 303 irreducible k-points. The sums over the Fermi surface are at 300 K, without spin–orbit coupling. The plasma frequency is Drude's, unscreened. All electrons are taken to have one mean free path λ, which isn't calculated. Correlations that make electrons heavier are left out."], "structure": {"cell": {"a": 4.377, "b": 10.71, "c": 13.099}, "sites": [["Sr", "4c", 0, 0.0205, 0.25], ["Sr", "8f", 0, 0.2673, 0.6035], ["Ni", "4c", 0, 0.3439, 0.25], ["Ni", "8f", 0, 0.4432, 0.0811], ["Cu", "4a", 0, 0, 0]], "relaxed_in": "r²SCAN", "starting_structure": "a calculated one from the Alexandria database"}, "values": {"plasma_frequency_eV": 2.51, "rms_fermi_velocity_1e5_m_per_s": 2.93, "resistivity_times_mean_free_path_1e-16_ohm_m2": 24.6, "lowest_plasma_frequency_eV": 2.21, "highest_plasma_frequency_eV": 2.89, "resistivity_times_mean_free_path_along_best_axis_1e-16_ohm_m2": 19.7, "resistivity_times_mean_free_path_along_worst_axis_1e-16_ohm_m2": 29.5}, "ground_state": {"method": "r²SCAN", "program": "dft", "energy_above_hull_meV_per_atom": 106, "magnetic_order": "none"}, "notes_on_the_results": {"notes": ["The plasma frequency is 2.89 eV along c, 2.39 along b and 2.21 along a, with a root mean square of 2.51. On their own k-mesh, these sums have 0.62 states per eV and atom at the Fermi level.", "The resistivity times λ is 19.7 × 10⁻¹⁶ Ω m² along c, 26.9 along b and 29.5 along a, with a harmonic mean of 24.6."]}, "run_times": {"this_property": ["r²SCAN single point with band energies, 5 runs (14 atoms, 180 k-points): from 11 s (bands at 134 k-points) to 73 s (bands at 320 k-points) on 16 vCPUs, summing to 3.2 min.", "BoltzTraP2, band interpolation and Boltzmann transport, 3 runs (14 atoms, 8 bands): from 2 s (60 irreducible k-points) to 2 s (303 irreducible k-points) on 4 vCPUs (AMD EPYC), summing to 6 s.", "Together these used 52 vCPU-minutes."]}}